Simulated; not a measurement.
{"material": "amorphous Si₀.₉La₀.₁O₁.₁₉N₀.₅₁ on GaN", "family": "amorphous insulators on GaN and silicon carbide", "design": {"channel": "GaN", "host": "Si", "guest": "La", "share": 0.1, "nitrogen": 0.3}, "what": "one cell of amorphous Si₀.₉La₀.₁O₁.₁₉N₀.₅₁", "formula": "La4N22O51Si39", "method": "Quenched from the melt with the learned potential PET-MAD, which also gave the vibrations, and relaxed with its cell in r²SCAN (our DFT code). The gap with vibrations is from one snapshot, so its difference from the gap at rest is noisy. A gap is at Γ. It passes over one filled level for every 20 anions, and up to as many empty ones that are spread over fewer than ten atoms. The optical permittivity is from r²SCAN in VASP.", "check_against_measurements": {"summary": "Barriers for holes were compared with 18 photoemission values from three groups, mostly of simple oxides on GaN. A change of insulator within one group's values was 0.63 eV off, against 1.03 eV for predicting no change, but among the metal oxides alone it was hardly better than predicting no change. Barriers for electrons failed the same check (1.6 eV off, no better than no change), and oxynitrides, the interface's own dipole and the other properties are unchecked.", "properties": {"barrier for holes": {"bar": "missed, with an error in a change of 0.63 eV, where 0.5 was allowed and predicting no change gives 1.03", "least_change_taken_as_resolved": "0.65 eV"}}, "failed": {"barrier for electrons": "an error in a change of 1.63 eV, against a bar of 0.50 and 1.60 for predicting no change"}}, "known_limit": "Against 12 measured cases on GaN and SiC, ten of this method's conduction edges were within about 0.8 eV, as often high as low. MgO's was about 3 eV too low, and that of an oxide of Al and Ti 1.5 eV too high. So a change in the barrier for electrons between insulators was no better than predicting none.", "caveats": ["By our own rule, a cell is partly crystallised if its cations' strongest Bragg peak is over half a perfect crystal's. Glassy ones have 0.15 to 0.4 of it, and some lie between.", "The hybrid's gaps of these glasses can miss those of real films by about 2 eV either way. Silica's is 9.9 eV against a measured 8.9 (Afanas'ev and Stesmans, 2000), and MgO's barriers on GaN are 2.3 eV for holes and 0.1 for electrons, against a measured 1.2 and 2.8 (Supardan and colleagues, 2019)."], "quench_ps": 13.8, "partly_crystallised": false, "density_g_cm3": 2.928, "optical_permittivity_zz": 2.842, "gap_ev": {"r2scan": 4.265, "hse06": 5.026, "dielectric_dependent_pbe0": 6.682, "dielectric_dependent_pbe0_with_vibrations": 6.516}, "cations": {"La": {"anions_around": 6.25, "median_bond_angstrom": 2.494}, "Si": {"anions_around": 3.949, "median_bond_angstrom": 1.646}}, "largest_force_left_ev_angstrom": 0.042, "structure_from_learned_potential": {"lattice_angstrom": [[11.655, 0.0, 0.0], [0.0, 11.655, 0.0], [0.0, 0.0, 11.655]], "sites_fractional": [["O", 0.2327, 0.5036, 0.1718], ["N", 0.9882, 0.5186, 0.927], ["O", 0.495, 0.9718, 0.907], ["O", 0.3487, 0.5787, 0.3482], ["Si", 0.2286, 0.2253, 0.4853], ["O", 0.3801, 0.8735, 0.7477], ["N", 0.4473, 0.3303, 0.924], ["Si", 0.8589, 0.4691, 0.2076], ["Si", 0.0012, 0.5104, 0.7853], ["Si", 0.4606, 0.539, 0.651], ["O", 0.2139, 0.7987, 0.6293], ["Si", 0.8997, 0.9046, 0.7065], ["Si", 0.1119, 0.0517, 0.3231], ["N", 0.4031, 0.6593, 0.6737], ["Si", 0.6675, 0.9805, 0.586], ["O", 0.0551, 0.6951, 0.3803], ["Si", 0.4297, 0.2253, 0.028], ["Si", 0.6926, 0.535, 0.9907], ["Si", 0.7717, 0.2376, 0.7664], ["Si", 0.9199, 0.6634, 0.3982], ["O", 0.1427, 0.9224, 0.8174], ["O", 0.8027, 0.9722, 0.629], ["O", 0.8548, 0.241, 0.6616], ["O", 0.8151, 0.0009, 0.3481], ["Si", 0.1467, 0.9077, 0.6799], ["Si", 0.5738, 0.3592, 0.8498], ["O", 0.5795, 0.265, 0.2802], ["N", 0.8566, 0.9582, 0.1136], ["O", 0.5675, 0.5758, 0.0325], ["O", 0.0584, 0.3843, 0.7564], ["O", 0.2743, 0.4389, 0.7568], ["La", 0.5319, 0.2713, 0.5776], ["O", 0.654, 0.1113, 0.543], ["Si", 0.5056, 0.8218, 0.4344], ["Si", 0.6423, 0.3778, 0.3336], ["N", 0.249, 0.0469, 0.2558], ["Si", 0.5683, 0.9161, 0.2264], ["Si", 0.7958, 0.7574, 0.871], ["N", 0.23, 0.2198, 0.774], ["O", 0.8871, 0.5656, 0.3069], ["O", 0.559, 0.4874, 0.32], ["N", 0.6403, 0.8862, 0.4743], ["O", 0.0492, 0.6215, 0.7111], ["N", 0.5585, 0.1675, 0.0617], ["O", 0.058, 0.9177, 0.0161], ["Si", 0.3529, 0.784, 0.6427], ["Si", 0.6191, 0.1661, 0.1911], ["O", 0.1751, 0.3235, 0.5697], ["O", 0.6759, 0.8371, 0.2623], ["O", 0.8991, 0.6306, 0.5297], ["N", 0.1879, 0.3357, 0.9881], ["O", 0.2149, 0.0225, 0.6399], ["Si", 0.2851, 0.1961, 0.2473], ["Si", 0.0947, 0.7911, 0.2888], ["O", 0.674, 0.4069, 0.935], ["O", 0.3338, 0.1813, 0.5683], ["Si", 0.887, 0.6054, 0.9808], ["N", 0.9925, 0.123, 0.2595], ["O", 0.7122, 0.8643, 0.8827], ["N", 0.2351, 0.7697, 0.2496], ["O", 0.4104, 0.8493, 0.53], ["La", 0.9724, 0.3148, 0.976], ["Si", 0.2954, 0.6229, 0.2283], ["O", 0.5867, 0.0482, 0.2599], ["La", 0.7181, 0.0325, 0.9695], ["O", 0.8744, 0.5184, 0.7186], ["O", 0.4494, 0.7564, 0.9526], ["N", 0.4732, 0.4728, 0.5267], ["N", 0.7576, 0.6201, 0.8948], ["N", 0.6337, 0.2622, 0.7595], ["N", 0.8083, 0.5336, 0.0859], ["O", 0.5293, 0.6852, 0.4247], ["O", 0.5905, 0.9549, 0.6987], ["O", 0.3947, 0.6541, 0.1388], ["Si", 0.3191, 0.8984, 0.2291], ["Si", 0.8627, 0.053, 0.2194], ["Si", 0.0149, 0.2772, 0.2658], ["Si", 0.7498, 0.8756, 0.3728], ["N", 0.8595, 0.765, 0.7324], ["O", 0.3521, 0.912, 0.0928], ["Si", 0.2079, 0.2017, 0.9244], ["Si", 0.3763, 0.441, 0.8543], ["O", 0.3274, 0.1416, 0.9721], ["Si", 0.9503, 0.8524, 0.0753], ["O", 0.9837, 0.3079, 0.3957], ["Si", 0.2339, 0.3702, 0.1194], ["O", 0.1593, 0.2769, 0.2234], ["N", 0.8998, 0.7523, 0.9823], ["O", 0.3574, 0.549, 0.9402], ["Si", 0.0545, 0.9945, 0.9004], ["Si", 0.4747, 0.5564, 0.408], ["O", 0.3089, 0.2528, 0.3743], ["Si", 0.4581, 0.8822, 0.0073], ["O", 0.5701, 0.8977, 0.089], ["N", 0.4491, 0.8747, 0.3017], ["O", 0.8201, 0.1973, 0.8862], ["O", 0.9276, 0.9753, 0.8278], ["O", 0.0046, 0.7822, 0.1842], ["O", 0.4216, 0.0927, 0.7372], ["O", 0.1351, 0.1304, 0.4408], ["Si", 0.1832, 0.3429, 0.7106], ["O", 0.8471, 0.7814, 0.3875], ["O", 0.0164, 0.9092, 0.6295], ["O", 0.082, 0.9193, 0.3467], ["Si", 0.4433, 0.631, 0.0119], ["Si", 0.474, 0.9684, 0.77], ["La", 0.841, 0.2017, 0.4737], ["N", 0.0828, 0.1309, 0.9332], ["N", 0.3542, 0.2793, 0.1489], ["O", 0.7641, 0.1529, 0.184], ["Si", 0.2946, 0.1219, 0.6907], ["O", 0.6821, 0.3372, 0.461], ["N", 0.4979, 0.4567, 0.7651], ["N", 0.9611, 0.3707, 0.172], ["O", 0.7548, 0.3938, 0.2591], ["Si", 0.9148, 0.6436, 0.6656]]}, "structure_after_r2scan": {"lattice_angstrom": [[11.714, 0.042, -0.162], [0.042, 11.426, -0.273], [-0.162, -0.273, 11.767]], "sites_fractional": [["O", 0.2309, 0.509, 0.1733], ["N", 0.9803, 0.5107, 0.9212], ["O", 0.4977, 0.9723, 0.9099], ["O", 0.3511, 0.5842, 0.35], ["Si", 0.2329, 0.2273, 0.4871], ["O", 0.3847, 0.877, 0.7452], ["N", 0.4446, 0.3282, 0.9248], ["Si", 0.8533, 0.4701, 0.2014], ["Si", 0.9951, 0.5043, 0.7817], ["Si", 0.4597, 0.5341, 0.6518], ["O", 0.2183, 0.7918, 0.6241], ["Si", 0.9006, 0.8987, 0.7068], ["Si", 0.1116, 0.0549, 0.321], ["N", 0.4115, 0.6613, 0.672], ["Si", 0.6719, 0.9856, 0.5895], ["O", 0.058, 0.6965, 0.3719], ["Si", 0.4281, 0.2264, 0.0301], ["Si", 0.6895, 0.5362, 0.9853], ["Si", 0.7643, 0.2295, 0.7696], ["Si", 0.9255, 0.6663, 0.3963], ["O", 0.1463, 0.9133, 0.8168], ["O", 0.8054, 0.9726, 0.6344], ["O", 0.8526, 0.2413, 0.674], ["O", 0.8168, 0.0048, 0.3506], ["Si", 0.1481, 0.9001, 0.6797], ["Si", 0.566, 0.3513, 0.847], ["O", 0.5789, 0.2645, 0.2911], ["N", 0.8589, 0.9562, 0.115], ["O", 0.5691, 0.5838, 0.031], ["O", 0.0529, 0.3763, 0.7499], ["O", 0.2649, 0.4445, 0.7652], ["La", 0.5352, 0.2693, 0.5649], ["O", 0.6654, 0.117, 0.5444], ["Si", 0.5072, 0.8253, 0.4359], ["Si", 0.6471, 0.383, 0.3339], ["N", 0.2473, 0.0496, 0.2569], ["Si", 0.5681, 0.9108, 0.2282], ["Si", 0.7933, 0.7534, 0.8636], ["N", 0.2284, 0.2198, 0.774], ["O", 0.8827, 0.5692, 0.3027], ["O", 0.5592, 0.4903, 0.3217], ["N", 0.6422, 0.891, 0.4746], ["O", 0.0472, 0.6169, 0.7171], ["N", 0.5563, 0.1686, 0.0671], ["O", 0.06, 0.9168, 0.0156], ["Si", 0.3574, 0.7851, 0.6379], ["Si", 0.6165, 0.1653, 0.1967], ["O", 0.1811, 0.3283, 0.5725], ["O", 0.678, 0.8336, 0.2639], ["O", 0.9149, 0.6273, 0.5243], ["N", 0.1862, 0.3362, 0.9907], ["O", 0.2121, 0.0175, 0.6417], ["Si", 0.2835, 0.2004, 0.2493], ["Si", 0.0959, 0.7911, 0.2827], ["O", 0.6673, 0.4034, 0.9319], ["O", 0.3344, 0.1748, 0.5694], ["Si", 0.8826, 0.6022, 0.9759], ["N", 0.992, 0.1264, 0.2601], ["O", 0.7091, 0.8624, 0.8764], ["N", 0.2364, 0.7732, 0.2472], ["O", 0.4119, 0.8532, 0.5299], ["La", 0.9722, 0.31, 0.9737], ["Si", 0.2992, 0.6278, 0.2301], ["O", 0.5845, 0.0475, 0.2613], ["La", 0.7161, 0.0294, 0.978], ["O", 0.8724, 0.5136, 0.7062], ["O", 0.4395, 0.7572, 0.9546], ["N", 0.4749, 0.4701, 0.5243], ["N", 0.7529, 0.6155, 0.8892], ["N", 0.6268, 0.2534, 0.7548], ["N", 0.8067, 0.5345, 0.0797], ["O", 0.5343, 0.6866, 0.4315], ["O", 0.593, 0.966, 0.6988], ["O", 0.3999, 0.6544, 0.145], ["Si", 0.3203, 0.9024, 0.2299], ["Si", 0.8619, 0.0529, 0.2242], ["Si", 0.0131, 0.2827, 0.266], ["Si", 0.751, 0.8787, 0.3756], ["N", 0.8547, 0.7596, 0.7272], ["O", 0.3555, 0.9196, 0.0969], ["Si", 0.2083, 0.201, 0.9224], ["Si", 0.3722, 0.4392, 0.8563], ["O", 0.3276, 0.1396, 0.9696], ["Si", 0.9534, 0.8511, 0.0705], ["O", 0.9846, 0.3207, 0.3945], ["Si", 0.2321, 0.3718, 0.1221], ["O", 0.1577, 0.2826, 0.2259], ["N", 0.8992, 0.7508, 0.9739], ["O", 0.3556, 0.5488, 0.9455], ["Si", 0.0583, 0.9876, 0.8996], ["Si", 0.4758, 0.5581, 0.4111], ["O", 0.3102, 0.2564, 0.3793], ["Si", 0.4566, 0.887, 0.0084], ["O", 0.5704, 0.892, 0.0909], ["N", 0.451, 0.874, 0.3031], ["O", 0.8114, 0.1902, 0.8891], ["O", 0.9307, 0.9682, 0.8298], ["O", 0.0082, 0.7774, 0.1752], ["O", 0.4211, 0.097, 0.7429], ["O", 0.1357, 0.1344, 0.441], ["Si", 0.1807, 0.3427, 0.713], ["O", 0.8513, 0.7866, 0.3956], ["O", 0.016, 0.897, 0.6317], ["O", 0.0798, 0.9221, 0.3431], ["Si", 0.4419, 0.6343, 0.0169], ["Si", 0.4787, 0.9729, 0.7722], ["La", 0.8517, 0.2164, 0.483], ["N", 0.0854, 0.1285, 0.9287], ["N", 0.3512, 0.2798, 0.1521], ["O", 0.7602, 0.1511, 0.1896], ["Si", 0.2951, 0.1199, 0.6904], ["O", 0.6947, 0.3486, 0.4593], ["N", 0.4882, 0.4487, 0.7637], ["N", 0.9569, 0.3699, 0.1701], ["O", 0.7469, 0.3976, 0.2471], ["Si", 0.917, 0.6389, 0.6602]]}, "run_times": ["r²SCAN and HSE06 on the channel's crystal in our DFT code (4 atoms): 11 s on 16 vCPUs (Intel Xeon).", "melt, quench and vibrations of the glass with PET-MAD, 6 runs (116 atoms): 2,713 to 3,152 s each on 4 vCPUs (AMD EPYC).", "r²SCAN relaxation of the glass in our DFT code, 6 runs (116 atoms): 167 to 418 s each on 16 vCPUs (AMD EPYC, Intel Xeon).", "levels of the glass in our DFT code, once with HSE06 and twice with dielectric-dependent PBE0, 6 runs (116 atoms): 195 to 285 s each on 16 vCPUs (AMD EPYC).", "melt and quench of the insulator on the channel with PET-MAD, 10 runs (305 atoms): 1,014 to 4,996 s each on 16 vCPUs (AMD EPYC, Intel Xeon).", "r²SCAN relaxation of the stack in our DFT code, 10 runs (395 atoms): 495 to 1,679 s each on 16 vCPUs (AMD EPYC, Intel Xeon)."]}